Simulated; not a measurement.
{"formula": "MnSe", "space_group": "F-43m", "property": "dielectric response", "method": {"name": "r²SCAN finite displacements for the vibrations and the Born charges, by forces and Berry phases, and HSE06 perturbation theory for the electronic permittivity, at 0 K, in its magnetic order and averaged over that order's domains", "program": "dft", "known_error": "In our tests of this method on magnetic insulators in which HSE06 gave a value, most of them with a U, the electronic permittivity was typically 5% from the measured one (12 crystals, whose mean errors reached 10%), and the static one typically 7% (15, many measured at room temperature, whose mean errors reached 21%)."}, "notes": ["Perturbation theory here doesn't take r²SCAN with spin, so the electronic permittivity is HSE06's, on the same structure.", "The indices and the reflectance, at normal incidence, hold well below the gap and above the vibrations, and the polarisability is by Clausius and Mossotti's relation.", "The listed frequencies are harmonic, at Γ and transverse, with each degenerate set given once. Stability away from Γ wasn't calculated.", "The static permittivity is for a cell that keeps its shape, so it leaves out any part from a piezoelectric strain.", "The remaining notes are on the crystal's structure and ground state.", "r²SCAN can choose the wrong magnetic order, or give one to a crystal that really has none."], "caution": "The crystal's structure or ground state is in some doubt; see the notes after the results.", "structure": {"cell": {"a": 5.841}, "sites": [["Mn", "4a", 0, 0, 0], ["Se", "4c", 0.25, 0.25, 0.25]], "relaxed_in": "r²SCAN", "starting_structure": "a measured one from the Crystallography Open Database"}, "values": {"static_permittivity": 7.82, "electronic_permittivity": 5.39, "ionic_permittivity": 2.43, "refractive_index": 2.32, "principal_refractive_indices": [2.321, 2.321, 2.321], "birefringence": 0.0, "reflectance_below_the_gap": 0.158, "electronic_polarisability_Å3_per_formula_unit": 7.06, "static_permittivity_tensor": [[7.82, 0, 0], [0, 7.82, 0], [0, 0, 7.82]], "electronic_permittivity_tensor": [[5.39, 0, 0], [0, 5.39, 0], [0, 0, 5.39]], "born_charges_e": [{"site": "Mn", "mean": 1.92}, {"site": "Se", "mean": -1.92}], "infrared_active_frequencies_cm-1": [215], "permittivity_that_each_adds": [2.43], "other_optical_frequencies_cm-1": [], "highest_polar_longitudinal_frequency_cm-1": 259}, "measured": ["Measured on MnSe (α, Fm-3m): electronic permittivity 8 (between 0.1 and 1.0 eV, infrared reflectivity dispersion analysis).", "Measured on MnSe (cubic, Fm-3m): refractive index 2.697.", "Measured on MnSe (Fm-3m): refractive index 3.12 (at 589 nm).", "Measured on MnSe (α, Fm-3m): static permittivity 22.6 (infrared reflectivity dispersion analysis)."], "ground_state": {"method": "r²SCAN", "program": "dft", "energy_above_hull_meV_per_atom": 0, "magnetic_order": "antiferromagnetic"}, "notes_on_the_results": {"notes": ["The ions' part of the static permittivity comes from the vibration at 215 cm⁻¹, whose kinetic energy is 59% Mn and 41% Se.", "For comparison, the crystal was relaxed again and calculated wholly in PBEsol, with a U of 3.9 eV on Mn. Its volume there is 2.7% larger. Its gap on the k-mesh is then 2.25 eV. That gives a mean electronic permittivity of 5.87 and a static one of 8.21, with the lowest vibration at 215 cm⁻¹. That relaxation, and any run in PBEsol with phonons or Berry phases, count in this record's times, but not in its values.", "The remaining notes are on the crystal's structure and ground state.", "In its magnetic order, a distortion strains the crystal by up to 0.4%, which is averaged out in the structure that is given.", "Without a U, the gap in r²SCAN of a compound with moments on an open d shell can be several times too narrow."]}, "run_times": {"this_property": ["r²SCAN finite-difference Γ-point phonons with their ground state (8 atoms, 75 k-points, spin-polarised): 45 s on 16 vCPUs (AMD EPYC).", "r²SCAN single point with Berry-phase polarisation, 2 runs (8 atoms, 5×5×5 k-mesh, spin-polarised): 13 to 33 s each on 4 vCPUs (AMD EPYC).", "r²SCAN single point with Berry-phase polarisation, 3 runs (8 atoms, 5×5×5 k-mesh, spin-polarised): 15 to 19 s each on 16 vCPUs (AMD EPYC), summing to 49 s.", "HSE06 single point (8 atoms, 3×3×3 k-mesh, spin-polarised): 22 s on 16 vCPUs (AMD EPYC).", "HSE06 DFPT permittivity and Born charges with their ground state (8 atoms, 3×3×3 k-mesh, further k-points of its own for the field's response, spin-polarised): 2.2 min on 32 vCPUs (AMD EPYC).", "PBEsol+U single point, 2 runs (8 atoms, spin-polarised): 8 s (75 k-points) and 14 s (200 k-points) on 4 vCPUs (AMD EPYC).", "PBEsol+U relaxation (8 atoms, 75 k-points, spin-polarised, 5 steps): 14 s on 4 vCPUs (AMD EPYC).", "PBEsol+U single point with band energies, 2 runs (8 atoms, 200 k-points, spin-polarised): 14 s (bands at 3 k-points) and 29 s (bands at 49 k-points) on 4 vCPUs (AMD EPYC).", "PBEsol+U DFPT Γ-point phonons, permittivity and Born charges with their ground state (8 atoms, 75 k-points, further k-points of its own for the field's response, spin-polarised): 36 s on 16 vCPUs (AMD EPYC).", "Together these used 2.0 vCPU-hours."]}}